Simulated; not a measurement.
{"material": "amorphous Be₀.₈Ti₀.₂O₁.₂ on monolayer MoS₂", "family": "amorphous insulators on monolayer channels", "design": {"channel": "MoS2", "host": "Be", "guest": "Ti", "share": 0.2, "nitrogen": 0}, "what": "one cell of amorphous Be₀.₈Ti₀.₂O₁.₂", "formula": "Be48Ti12O72", "method": "Quenched from the melt with the learned potential PET-MAD, which also gave the vibrations, and relaxed with its cell in r²SCAN (our DFT code). The gap with vibrations is from one snapshot, so its difference from the gap at rest is noisy. A gap is at Γ. It passes over one filled level for every 20 anions, and up to as many empty ones that are spread over fewer than ten atoms. The optical permittivity is from r²SCAN in VASP.", "check_against_measurements": {"summary": "This method failed its check, against 20 barriers for holes by photoemission on MoS₂ and WS₂ of one or more layers. A change of insulator was 1.31 eV off (root mean square), where 0.5 was allowed and predicting no change gives 1.28. The values were 1.0 eV off, and the worst, one each of TiO₂ and ZnO, 2.5 eV. Three changes of channel on silica were 0.95 eV off, against 0.57. Six conduction edges by internal photoemission were from 0.4 eV too low to 1.4 eV too high. These figures are from before hydrogen was tethered to the anions in the melt. The channel's gap, which the barrier for electrons subtracts, is unchecked, as are the density, the permittivity and the bonds.", "properties": {}}, "caveats": ["By our own rule, a cell is partly crystallised if its cations' strongest Bragg peak is over half a perfect crystal's. Glassy ones have 0.15 to 0.4 of it, and some lie between.", "The hybrid's gaps of these glasses can miss those of real films by about 2 eV either way. Silica's is 9.9 eV against a measured 8.9 (Afanas'ev and Stesmans, 2000)."], "quench_ps": 15.6, "partly_crystallised": false, "density_g_cm3": 2.669, "optical_permittivity_zz": 3.166, "gap_ev": {"r2scan": 3.585, "hse06": 4.891, "dielectric_dependent_pbe0": 6.37, "dielectric_dependent_pbe0_with_vibrations": 5.864}, "cations": {"Be": {"anions_around": 3.521, "median_bond_angstrom": 1.598}, "Ti": {"anions_around": 5.0, "median_bond_angstrom": 1.883}}, "largest_force_left_ev_angstrom": 0.048, "structure_from_learned_potential": {"lattice_angstrom": [[11.009, 0.0, 0.0], [0.0, 11.009, 0.0], [0.0, 0.0, 11.009]], "sites_fractional": [["O", 0.4888, 0.8319, 0.0946], ["O", 0.8009, 0.1257, 0.7066], ["O", 0.7131, 0.4759, 0.2548], ["Be", 0.7702, 0.0164, 0.5167], ["Be", 0.2451, 0.5489, 0.9928], ["Ti", 0.2078, 0.6529, 0.3054], ["O", 0.509, 0.9954, 0.904], ["O", 0.961, 0.2266, 0.86], ["Be", 0.3021, 0.3152, 0.9218], ["O", 0.4568, 0.7246, 0.5044], ["Be", 0.1176, 0.4268, 0.4639], ["Ti", 0.0335, 0.5977, 0.6634], ["O", 0.9859, 0.3693, 0.4336], ["Be", 0.5838, 0.7243, 0.1157], ["Ti", 0.11, 0.1331, 0.9069], ["O", 0.7141, 0.7841, 0.1], ["Be", 0.4543, 0.2012, 0.7425], ["Be", 0.607, 0.4639, 0.1637], ["O", 0.1075, 0.5601, 0.3995], ["Be", 0.5366, 0.9735, 0.0471], ["Be", 0.823, 0.2016, 0.8249], ["Be", 0.3432, 0.9811, 0.6407], ["O", 0.2646, 0.1164, 0.2261], ["Be", 0.4281, 0.1063, 0.9418], ["O", 0.0405, 0.1165, 0.6001], ["O", 0.4403, 0.314, 0.2617], ["Be", 0.4332, 0.9024, 0.8282], ["O", 0.8411, 0.8978, 0.274], ["O", 0.4537, 0.1093, 0.086], ["O", 0.8478, 0.3876, 0.0705], ["O", 0.1836, 0.2643, 0.8342], ["O", 0.103, 0.7129, 0.1939], ["O", 0.4994, 0.2593, 0.4882], ["O", 0.1, 0.8749, 0.993], ["O", 0.0439, 0.7597, 0.6013], ["Ti", 0.0395, 0.346, 0.7501], ["O", 0.6539, 0.0263, 0.131], ["Be", 0.8333, 0.4743, 0.1872], ["Ti", 0.581, 0.1758, 0.1865], ["Be", 0.9777, 0.9115, 0.3055], ["Ti", 0.9768, 0.2817, 0.1154], ["O", 0.6442, 0.0755, 0.5354], ["Be", 0.7524, 0.552, 0.5643], ["Be", 0.9073, 0.1692, 0.6139], ["O", 0.4366, 0.8889, 0.6869], ["O", 0.4368, 0.6575, 0.7431], ["O", 0.8921, 0.5524, 0.5916], ["O", 0.0491, 0.1426, 0.0615], ["O", 0.9315, 0.6506, 0.0068], ["Be", 0.2479, 0.9256, 0.9851], ["O", 0.5894, 0.2472, 0.707], ["Be", 0.1327, 0.8495, 0.1385], ["Ti", 0.0426, 0.8426, 0.848], ["O", 0.8815, 0.8539, 0.8651], ["Be", 0.5872, 0.3014, 0.8575], ["Be", 0.5897, 0.1537, 0.4265], ["O", 0.2285, 0.3394, 0.4065], ["O", 0.9414, 0.5485, 0.2223], ["Be", 0.2054, 0.2009, 0.4177], ["O", 0.227, 0.7686, 0.4283], ["O", 0.9008, 0.2263, 0.2499], ["Be", 0.9484, 0.8141, 0.5083], ["O", 0.5053, 0.0861, 0.3259], ["O", 0.6557, 0.5261, 0.6669], ["Be", 0.3939, 0.1716, 0.5355], ["O", 0.7111, 0.6484, 0.8745], ["O", 0.3068, 0.1145, 0.4498], ["O", 0.1117, 0.5343, 0.0245], ["Be", 0.3601, 0.7778, 0.0156], ["Be", 0.0108, 0.0691, 0.4669], ["O", 0.682, 0.2046, 0.3273], ["O", 0.0783, 0.6787, 0.8163], ["Be", 0.6801, 0.4881, 0.3878], ["Be", 0.3552, 0.0592, 0.3288], ["O", 0.2983, 0.458, 0.893], ["Ti", 0.4222, 0.5105, 0.7973], ["O", 0.3816, 0.1197, 0.6633], ["Be", 0.132, 0.0726, 0.2477], ["O", 0.2873, 0.2875, 0.0645], ["Be", 0.732, 0.3256, 0.0216], ["O", 0.9152, 0.3124, 0.644], ["Be", 0.3993, 0.602, 0.1598], ["Be", 0.0286, 0.5797, 0.9184], ["Be", 0.6732, 0.1399, 0.6561], ["O", 0.6281, 0.8587, 0.3119], ["O", 0.6171, 0.3268, 0.1038], ["O", 0.0934, 0.3357, 0.2135], ["O", 0.7414, 0.4122, 0.4961], ["Ti", 0.7628, 0.7888, 0.3918], ["O", 0.0892, 0.0038, 0.7976], ["O", 0.9869, 0.4831, 0.8134], ["O", 0.6857, 0.6346, 0.4518], ["Be", 0.4416, 0.7575, 0.6425], ["Be", 0.1199, 0.0257, 0.6612], ["O", 0.2926, 0.5088, 0.2196], ["Be", 0.31, 0.1432, 0.0954], ["Be", 0.9775, 0.5986, 0.3461], ["O", 0.8644, 0.1129, 0.4664], ["O", 0.4265, 0.4167, 0.658], ["Ti", 0.5759, 0.3888, 0.5971], ["Be", 0.7203, 0.9066, 0.1926], ["O", 0.3412, 0.6406, 0.0332], ["Be", 0.0166, 0.2781, 0.3322], ["O", 0.2749, 0.8651, 0.1159], ["O", 0.438, 0.2394, 0.8758], ["O", 0.3758, 0.7036, 0.2699], ["O", 0.1193, 0.4579, 0.6216], ["O", 0.2138, 0.9409, 0.6054], ["O", 0.3902, 0.9108, 0.3307], ["O", 0.024, 0.9221, 0.4456], ["O", 0.5434, 0.5881, 0.1403], ["Be", 0.5247, 0.9467, 0.3302], ["Be", 0.1462, 0.8485, 0.518], ["Be", 0.4653, 0.3581, 0.3895], ["O", 0.7185, 0.2589, 0.9015], ["Be", 0.3816, 0.8373, 0.2033], ["O", 0.8034, 0.8767, 0.5246], ["O", 0.0834, 0.1476, 0.3658], ["Ti", 0.8039, 0.7405, 0.9636], ["O", 0.9136, 0.7125, 0.4021], ["O", 0.5685, 0.4487, 0.862], ["O", 0.3262, 0.8466, 0.8969], ["O", 0.5288, 0.4793, 0.4357], ["O", 0.077, 0.9502, 0.2203], ["Be", 0.8878, 0.4, 0.5312], ["Be", 0.3691, 0.7819, 0.4025], ["O", 0.2672, 0.0718, 0.9679], ["Ti", 0.2762, 0.3469, 0.2239], ["Be", 0.5408, 0.6234, 0.4647], ["Be", 0.0243, 0.6066, 0.1182], ["Be", 0.658, 0.545, 0.8059], ["Be", 0.8146, 0.1823, 0.3505]]}, "structure_after_r2scan": {"lattice_angstrom": [[11.212, 0.199, 0.039], [0.199, 10.602, -0.094], [0.039, -0.094, 11.303]], "sites_fractional": [["O", 0.4851, 0.8264, 0.0979], ["O", 0.7984, 0.1269, 0.6955], ["O", 0.7114, 0.4836, 0.2587], ["Be", 0.7778, 0.0151, 0.5051], ["Be", 0.2424, 0.5457, 0.9939], ["Ti", 0.2071, 0.6581, 0.296], ["O", 0.521, 0.986, 0.909], ["O", 0.9594, 0.2181, 0.8327], ["Be", 0.3001, 0.3113, 0.9215], ["O", 0.451, 0.7314, 0.5074], ["Be", 0.1344, 0.4387, 0.4714], ["Ti", 0.0238, 0.6038, 0.6667], ["O", 0.9877, 0.406, 0.4276], ["Be", 0.5799, 0.7142, 0.1187], ["Ti", 0.1014, 0.1382, 0.9111], ["O", 0.7083, 0.7686, 0.1025], ["Be", 0.4508, 0.2089, 0.7388], ["Be", 0.6075, 0.4551, 0.1705], ["O", 0.1249, 0.5611, 0.3902], ["Be", 0.5344, 0.9637, 0.0516], ["Be", 0.823, 0.1959, 0.8148], ["Be", 0.336, 0.988, 0.6439], ["O", 0.27, 0.1228, 0.2306], ["Be", 0.4679, 0.1154, 0.9452], ["O", 0.0301, 0.0964, 0.6013], ["O", 0.4473, 0.3164, 0.263], ["Be", 0.4322, 0.9036, 0.8353], ["O", 0.8461, 0.8848, 0.2661], ["O", 0.4533, 0.1054, 0.0836], ["O", 0.8357, 0.3968, 0.0685], ["O", 0.1799, 0.2626, 0.8369], ["O", 0.0937, 0.7184, 0.1924], ["O", 0.4995, 0.2586, 0.4863], ["O", 0.0978, 0.8756, 0.0023], ["O", 0.0489, 0.7519, 0.5867], ["Ti", 0.0394, 0.34, 0.7436], ["O", 0.6518, 0.0168, 0.1327], ["Be", 0.8234, 0.4847, 0.1832], ["Ti", 0.5825, 0.1713, 0.1911], ["Be", 0.9791, 0.9122, 0.2962], ["Ti", 0.9788, 0.3227, 0.1348], ["O", 0.6506, 0.0722, 0.5275], ["Be", 0.7469, 0.5537, 0.5671], ["Be", 0.9054, 0.1669, 0.6105], ["O", 0.4297, 0.8964, 0.6968], ["O", 0.4301, 0.6604, 0.7424], ["O", 0.8817, 0.5607, 0.6039], ["O", 0.0231, 0.1886, 0.0477], ["O", 0.9289, 0.6542, 0.0091], ["Be", 0.2406, 0.9244, 0.9922], ["O", 0.5878, 0.2452, 0.7045], ["Be", 0.1298, 0.8561, 0.1412], ["Ti", 0.0248, 0.8503, 0.8685], ["O", 0.8662, 0.8737, 0.8903], ["Be", 0.5985, 0.304, 0.8446], ["Be", 0.5942, 0.151, 0.4225], ["O", 0.2398, 0.3425, 0.4232], ["O", 0.9514, 0.5224, 0.2132], ["Be", 0.2123, 0.2029, 0.4284], ["O", 0.2304, 0.7752, 0.4185], ["O", 0.9071, 0.2527, 0.2638], ["Be", 0.9555, 0.8, 0.492], ["O", 0.51, 0.0833, 0.3257], ["O", 0.6473, 0.528, 0.6632], ["Be", 0.3938, 0.1749, 0.5334], ["O", 0.716, 0.6506, 0.8647], ["O", 0.3135, 0.1081, 0.4504], ["O", 0.1094, 0.5333, 0.0215], ["Be", 0.3609, 0.7763, 0.0201], ["Be", 0.0114, 0.0637, 0.4663], ["O", 0.6846, 0.2015, 0.324], ["O", 0.0618, 0.6871, 0.817], ["Be", 0.6847, 0.4892, 0.392], ["Be", 0.3628, 0.0598, 0.3292], ["O", 0.294, 0.4569, 0.8897], ["Ti", 0.4195, 0.5136, 0.805], ["O", 0.3751, 0.1319, 0.6597], ["Be", 0.14, 0.0803, 0.2622], ["O", 0.2922, 0.29, 0.0637], ["Be", 0.7331, 0.3199, 0.0184], ["O", 0.9259, 0.313, 0.6284], ["Be", 0.3972, 0.5934, 0.1566], ["Be", 0.0243, 0.5789, 0.918], ["Be", 0.6728, 0.1364, 0.6479], ["O", 0.6352, 0.8489, 0.3097], ["O", 0.624, 0.3171, 0.1058], ["O", 0.1102, 0.3323, 0.2316], ["O", 0.7474, 0.4122, 0.4947], ["Ti", 0.7736, 0.7761, 0.3856], ["O", 0.0859, 0.9957, 0.8028], ["O", 0.9874, 0.4797, 0.8146], ["O", 0.6821, 0.6372, 0.4568], ["Be", 0.4343, 0.7629, 0.644], ["Be", 0.1113, 0.0105, 0.6675], ["O", 0.2881, 0.5066, 0.2104], ["Be", 0.3094, 0.137, 0.0937], ["Be", 0.9856, 0.5479, 0.3523], ["O", 0.8673, 0.1157, 0.4589], ["O", 0.4244, 0.4139, 0.6661], ["Ti", 0.5657, 0.3928, 0.5944], ["Be", 0.7209, 0.8943, 0.1949], ["O", 0.341, 0.6344, 0.032], ["Be", 0.0239, 0.2885, 0.3416], ["O", 0.2715, 0.8629, 0.1217], ["O", 0.4404, 0.2378, 0.8737], ["O", 0.3763, 0.6968, 0.2681], ["O", 0.1174, 0.4653, 0.6197], ["O", 0.2131, 0.9365, 0.606], ["O", 0.3965, 0.9084, 0.3263], ["O", 0.0255, 0.913, 0.4319], ["O", 0.5387, 0.5769, 0.1377], ["Be", 0.5293, 0.9377, 0.3277], ["Be", 0.1493, 0.8458, 0.5132], ["Be", 0.4633, 0.3603, 0.39], ["O", 0.7215, 0.2566, 0.8959], ["Be", 0.3795, 0.8337, 0.204], ["O", 0.8146, 0.8705, 0.5124], ["O", 0.0898, 0.1541, 0.381], ["Ti", 0.7963, 0.7409, 0.9654], ["O", 0.9136, 0.6825, 0.3966], ["O", 0.5689, 0.4533, 0.8584], ["O", 0.3298, 0.8512, 0.9076], ["O", 0.5279, 0.4818, 0.4399], ["O", 0.0732, 0.9692, 0.2174], ["Be", 0.8898, 0.4106, 0.5312], ["Be", 0.3688, 0.7811, 0.3997], ["O", 0.2388, 0.0725, 0.9873], ["Ti", 0.2809, 0.3393, 0.2213], ["Be", 0.5412, 0.6306, 0.4668], ["Be", 0.0231, 0.6097, 0.1169], ["Be", 0.6533, 0.5501, 0.7992], ["Be", 0.8176, 0.1947, 0.3501]]}, "run_times": ["r²SCAN and HSE06 on the channel in our DFT code, 2 runs (3 to 12 atoms): 8 to 30 s each on 16 vCPUs (AMD EPYC, Intel Xeon).", "melt, quench and vibrations of the glass with PET-MAD, 6 runs (132 atoms): 2,782 to 10,249 s each on 4 vCPUs (AMD EPYC).", "r²SCAN relaxation of the glass in our DFT code, 6 runs (132 atoms): 163 to 365 s each on 16 vCPUs (AMD EPYC, Intel Xeon).", "levels of the glass in our DFT code, once with HSE06 and twice with dielectric-dependent PBE0, 6 runs (132 atoms): 193 to 381 s each on 16 vCPUs (AMD EPYC).", "melt and quench of the film with PET-MAD, 16 runs (166 atoms): 1,348 to 3,224 s each on 4 vCPUs (AMD EPYC, Intel Xeon).", "relaxation of the sheet on the film with PET-MAD and D3, 16 runs (202 atoms): 436 to 1,002 s each on 4 vCPUs (AMD EPYC, Intel Xeon).", "r²SCAN+rVV10 relaxation of the stack in our DFT code, 16 runs (202 atoms): 57 to 118 s each on 16 vCPUs (AMD EPYC, Intel Xeon)."]}